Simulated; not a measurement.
{"formula": "InSiSe3", "space_group": "C2/m", "property": "infrared spectrum", "method": {"name": "r²SCAN+rVV10, from the harmonic vibrations at Γ and the Born charges, with the response to a field in r²SCAN", "program": "dft", "known_error": "In our tests of r²SCAN on 200 measured infrared and Raman lines of 41 crystals, half of the frequencies were within 1.6% and nine in ten within 7%, soft ones worst, but no intensity was compared with a measurement."}, "notes": ["By symmetry, the optical modes are 10Ag + 5Bg, seen in Raman spectra alone; and 4Au + 8Bu, seen in infrared spectra alone.", "Only a few kinds of bond are examined in naming a mode's motion, so it may also stretch others.", "The lines are at their harmonic, transverse frequencies. Stability away from Γ wasn't calculated. Intensities are areas, averaged over directions and for a mole of the formula as it's written. A relative one has the largest as 100, and is null where symmetry forbids the line. Brackets give the direction of the field that is absorbed. Only the main shares of the kinetic energy are given."], "caution": "The crystal's structure or ground state is in some doubt; see the notes after the results.", "values": {"infrared_active_lines": 12, "strongest_line_cm-1": 315, "its_intensity_km_per_mol": 433, "total_intensity_km_per_mol": 1339, "highest_polar_longitudinal_frequency_cm-1": 463, "lines": [{"frequency_cm-1": 32, "symmetry": "Bg", "relative_intensity": null, "raman_active": true, "kinetic_energy": "In 67%, Se 31%"}, {"frequency_cm-1": 45, "symmetry": "Bu (⊥ b)", "relative_intensity": 8, "raman_active": false, "kinetic_energy": "Se 58%, In 41%"}, {"frequency_cm-1": 50, "symmetry": "Ag", "relative_intensity": null, "raman_active": true, "kinetic_energy": "Se 70%, In 20%"}, {"frequency_cm-1": 66, "symmetry": "Bg", "relative_intensity": null, "raman_active": true, "kinetic_energy": "Se 81%, Si 16%"}, {"frequency_cm-1": 72, "symmetry": "Au (∥ b)", "relative_intensity": 8, "raman_active": false, "kinetic_energy": "Se 48%, In 40%"}, {"frequency_cm-1": 76, "symmetry": "Ag", "relative_intensity": null, "raman_active": true, "kinetic_energy": "Se 86%"}, {"frequency_cm-1": 86, "symmetry": "Ag", "relative_intensity": null, "raman_active": true, "kinetic_energy": "Se 52%, In 48%"}, {"frequency_cm-1": 87, "symmetry": "Bu (⊥ b)", "relative_intensity": 12, "raman_active": false, "kinetic_energy": "Se 66%, In 27%"}, {"frequency_cm-1": 103, "symmetry": "Au (∥ b)", "relative_intensity": 3, "raman_active": false, "kinetic_energy": "Se 97%"}, {"frequency_cm-1": 114, "symmetry": "Bu (⊥ b)", "relative_intensity": 3, "raman_active": false, "kinetic_energy": "Se 68%, In 25%"}, {"frequency_cm-1": 115, "symmetry": "Ag", "relative_intensity": null, "raman_active": true, "kinetic_energy": "Se 80%"}, {"frequency_cm-1": 119, "symmetry": "Bg", "relative_intensity": null, "raman_active": true, "kinetic_energy": "Se 85%"}, {"frequency_cm-1": 136, "symmetry": "Bg", "relative_intensity": null, "raman_active": true, "kinetic_energy": "Se 81%, In 18%"}, {"frequency_cm-1": 145, "symmetry": "Au (∥ b)", "relative_intensity": 29, "raman_active": false, "kinetic_energy": "Se 71%, In 28%"}, {"frequency_cm-1": 155, "symmetry": "Ag", "relative_intensity": null, "raman_active": true, "kinetic_energy": "Se 67%, In 32%"}, {"frequency_cm-1": 159, "symmetry": "Bu (⊥ b)", "relative_intensity": 4, "raman_active": false, "kinetic_energy": "Se 92%"}, {"frequency_cm-1": 170, "symmetry": "Ag", "relative_intensity": null, "raman_active": true, "kinetic_energy": "Se 74%, In 24%"}, {"frequency_cm-1": 187, "symmetry": "Bu (⊥ b)", "relative_intensity": 28, "raman_active": false, "kinetic_energy": "Se 61%, In 39%"}, {"frequency_cm-1": 198, "symmetry": "Ag", "relative_intensity": null, "raman_active": true, "kinetic_energy": "In 60%, Se 40%"}, {"frequency_cm-1": 208, "symmetry": "Bu (⊥ b)", "relative_intensity": 5, "raman_active": false, "kinetic_energy": "Se 99%"}, {"frequency_cm-1": 223, "symmetry": "Ag", "relative_intensity": null, "raman_active": true, "kinetic_energy": "Se 98%"}, {"frequency_cm-1": 315, "symmetry": "Au (∥ b)", "relative_intensity": 100, "raman_active": false, "kinetic_energy": "Si 78%, Se 22%", "motion": "stretches Si–Se"}, {"frequency_cm-1": 318, "symmetry": "Bg", "relative_intensity": null, "raman_active": true, "kinetic_energy": "Si 78%, Se 22%", "motion": "stretches Si–Se"}, {"frequency_cm-1": 393, "symmetry": "Bu (⊥ b)", "relative_intensity": 60, "raman_active": false, "kinetic_energy": "Si 83%, Se 17%", "motion": "stretches Si–Se"}, {"frequency_cm-1": 403, "symmetry": "Ag", "relative_intensity": null, "raman_active": true, "kinetic_energy": "Si 81%, Se 17%", "motion": "stretches Si–Se"}, {"frequency_cm-1": 449, "symmetry": "Bu (⊥ b)", "relative_intensity": 49, "raman_active": false, "kinetic_energy": "Si 85%", "motion": "stretches Si–Se"}, {"frequency_cm-1": 458, "symmetry": "Ag", "relative_intensity": null, "raman_active": true, "kinetic_energy": "Si 84%, Se 16%", "motion": "stretches Si–Se"}]}, "structure": {"cell": {"a": 13.063, "b": 3.724, "c": 10.424, "beta": 91.78}, "sites": [["In", "4i", 0.0912, 0, 0.4362], ["Si", "4i", 0.403, 0, 0.2054], ["Se", "4i", 0.1432, 0, 0.9197], ["Se", "4i", 0.3118, 0, 0.3888], ["Se", "4i", 0.4239, 0, 0.7574]], "relaxed_in": "r²SCAN+rVV10", "starting_structure": "a calculated one from the Alexandria database"}, "ground_state": {"method": "r²SCAN+rVV10", "program": "dft", "energy_above_hull_meV_per_atom": 112, "magnetic_order": "none"}, "notes_on_the_results": {"notes": ["The Born charges, as means over directions and each element's atoms, are 2.99 for In, 2.47 for Si and −1.82 for Se. A line's dipole needn't follow from the mean Born charges, since their principal values run from 2.01 to 3.52 for In, from 1.96 to 3.03 for Si and from −2.90 to −0.53 for Se.", "The remaining notes are on the crystal's structure and ground state.", "The crystal lies 112 meV per atom above another structure of this formula, one built by analogy with a form of InSiTe₃, in space group P-31m.", "At its size, the gap in r²SCAN+rVV10 is typically 20 to 40% too narrow, by our tests, and can be under half the real one."]}, "run_times": {"this_property": ["r²SCAN+rVV10 finite-difference Γ-point phonons with their ground state (10 atoms, 96 k-points): 73 s on 16 vCPUs (AMD EPYC).", "r²SCAN DFPT permittivity and Born charges with their ground state (10 atoms, 96 k-points, further k-points of its own for the field's response): 38 s on 16 vCPUs (AMD EPYC).", "Together these used 30 vCPU-minutes."]}}